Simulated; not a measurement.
{"formula": "BaSbSe2F", "space_group": "P-1", "property": "Seebeck coefficient against doping and temperature", "of": {"carriers": "holes"}, "method": {"name": "Boltzmann equation at a constant relaxation time, on r²SCAN's bands with spin–orbit coupling and without rVV10", "program": "The DFT code and BoltzTraP2 26.3.1", "known_error": "In our only tests with gaps over 1 eV in r²SCAN, on three oxides and TiCoSb, whose gaps reach 2.2 eV, it fell short of all 14 measured coefficients, typically by a third. Our checks add no k-points between the lines that a note describes, so a value can occasionally be off by several times what they show, above all where many bands cross near an edge, as in a supercell."}, "notes": ["Each mass is that of one parabolic band with as many holes and the same conductivity or Seebeck coefficient.", "While one sign of carrier conducts, the coefficient depends on how the relaxation time changes with energy, and not on its length. The second set of values has scattering in proportion to the density of states, which in doped crystals missed measurements by more, nearly always falling short, and sometimes had the wrong sign.", "The highest power factor is sought among the dopings of 10¹⁷ to 10²¹ per cm³ that give the coefficient the carriers' own sign, and leave the Fermi level within 0.5 eV of the gap.", "Doping only moves the Fermi level in the static crystal's bands, which is crude at 10²¹ per cm³. Phonon drag and polarons are left out, and whether the crystal can be so doped or so heated isn't calculated.", "The remaining notes are on the crystal's structure and ground state.", "The gap in r²SCAN+rVV10 is typically 20 to 30% too narrow, by our tests."], "caution": "Some of these results are doubtful; see the notes after them.", "values": {"net_doping_per_cm3": [1e+18, 1e+19, 1e+20, 1e+21], "seebeck_coefficient_microvolt_per_K": {"300 K": [691, 492, 294, 98], "600 K": [744, 546, 348, 150], "900 K": [693, 571, 373, 173]}, "seebeck_coefficient_with_scattering_by_density_of_states_microvolt_per_K": {"300 K": [694, 496, 298, 94], "600 K": [736, 538, 338, 135], "900 K": [269, 553, 361, 158]}, "seebeck_coefficient_by_axis_microvolt_per_K": {"best conducting": {"300 K": [680, 481, 282, 99], "600 K": [750, 552, 355, 165], "900 K": [736, 583, 384, 183]}, "second": {"300 K": [709, 511, 312, 96], "600 K": [738, 540, 339, 129], "900 K": [636, 556, 358, 157]}, "third": {"300 K": [616, 418, 219, 40], "600 K": [688, 490, 292, 108], "900 K": [725, 546, 349, 164]}}, "conductivity_over_relaxation_time_1e18_per_ohm_m_s": {"300 K": [0.0079, 0.079, 0.78, 6.7], "600 K": [0.0064, 0.064, 0.64, 5.8], "900 K": [0.0056, 0.053, 0.52, 4.8]}, "conductivity_over_relaxation_time_by_axis_1e18_per_ohm_m_s": {"best conducting": {"300 K": [0.014, 0.14, 1.4, 11], "600 K": [0.011, 0.11, 1.1, 10], "900 K": [0.0095, 0.092, 0.92, 8.7]}, "second": {"300 K": [0.0095, 0.095, 0.95, 8.7], "600 K": [0.0085, 0.085, 0.83, 7.0], "900 K": [0.0071, 0.066, 0.65, 5.5]}, "third": {"300 K": [0.0003, 0.0029, 0.027, 0.11], "600 K": [0.00014, 0.0014, 0.013, 0.09], "900 K": [9.6e-05, 0.00094, 0.0092, 0.073]}}, "undoped_seebeck_coefficient_microvolt_per_K": {"900 K": -666}, "undoped_seebeck_coefficient_with_scattering_by_density_of_states_microvolt_per_K": {"900 K": -767}, "undoped_seebeck_coefficient_by_axis_microvolt_per_K": {"best conducting": {"900 K": -724}, "second": {"900 K": -524}, "third": {"900 K": -223}}, "undoped_conductivity_over_relaxation_time_1e18_per_ohm_m_s": {"900 K": 0.0036}, "undoped_conductivity_over_relaxation_time_by_axis_1e18_per_ohm_m_s": {"best conducting": {"900 K": 0.0076}, "second": {"900 K": 0.0031}, "third": {"900 K": 2.1e-05}}, "undoped_carriers_of_each_sign_per_cm3": {"900 K": 7.2e+16}, "fermi_level_below_the_valence_band_top_eV": {"300 K": [-0.16, -0.1, -0.03, 0.05], "600 K": [-0.35, -0.24, -0.11, 0.03], "900 K": [-0.57, -0.39, -0.21, -0.01]}, "conductivity_mass_in_electron_masses": {"300 K": [3.6, 3.6, 3.6, 4.2], "600 K": [4.4, 4.4, 4.4, 4.9], "900 K": [5.3, 5.3, 5.4, 5.9]}, "seebeck_mass_in_electron_masses": {"300 K": [4.6, 4.6, 4.5, 3.5], "600 K": [3.5, 3.5, 3.4, 3.0], "900 K": [2.8, 2.8, 2.8, 2.5]}, "highest_power_factor_over_relaxation_time_1e10_W_per_m_K2_s": {"300 K": 9.0, "600 K": 14, "900 K": 14}, "doping_at_that_power_factor_per_cm3": {"300 K": 4e+20, "600 K": 7e+20, "900 K": 8e+20}, "seebeck_coefficient_at_that_power_factor_microvolt_per_K": {"300 K": 184, "600 K": 182, "900 K": 193}, "gap_of_these_bands_eV": 1.36}, "structure": {"cell": {"a": 6.23, "b": 6.332, "c": 13.815, "alpha": 85.1, "beta": 85.35, "gamma": 89.83}, "sites": [["Ba", "2i", 0.228, 0.476, 0.1078], ["Ba", "2i", 0.272, 0.0154, 0.8935], ["Sb", "2i", 0.2351, 0.9694, 0.3745], ["Sb", "2i", 0.2696, 0.621, 0.6253], ["Se", "2i", 0.1554, 0.3748, 0.3823], ["Se", "2i", 0.2114, 0.957, 0.1945], ["Se", "2i", 0.2876, 0.5282, 0.8044], ["Se", "2i", 0.3372, 0.03, 0.6284], ["F", "2i", -0.0001, 0.7511, 0.0016], ["F", "2i", 0.5003, 0.746, 0.0018]], "relaxed_in": "r²SCAN+rVV10", "starting_structure": "a measured one from the Crystallography Open Database"}, "ground_state": {"method": "r²SCAN+rVV10", "program": "dft", "energy_above_hull_meV_per_atom": 0, "magnetic_order": "none"}, "notes_on_the_results": {"notes": ["The undoped crystal's own electrons and holes change the coefficient by 10 μV/K or more up to 10¹⁸ per cm³ at 900 K, and the second set's often at heavier doping and lower temperature too. Those values hang on the gap, and on giving electrons and holes the same relaxation time. r²SCAN usually makes a gap too narrow. HSE06 gives these bands a gap of 1.77 eV.", "The bands have a gap of 1.36 eV, against a gap of 1.45 eV without spin–orbit coupling.", "The sums count the calculated bands' states within 1.2 eV of the band edges, with BoltzTraP2's limit on the Fermi function's argument (fd._FD_XMAX) set to 60. For the second set, our script finds the mean squared velocity at each energy in bins of 0.005 meV, on up to eight randomly shifted k-meshes.", "BoltzTraP2 interpolated the bands from 1,844 k-points that symmetry leaves distinct, and misses further points near the edges by about 2 meV. The crystal's lattice planes lie up to 13.7 Å apart, so each k-point near a band edge was put on a line of 16 across the zone, at right angles to those planes. As a check, the sums were repeated with lines of half as many, and with a Fourier series that is smoother from one line to the next, each time with other random shifts. That changes the given tables of Seebeck coefficients and conductivities by 1% or less, with a coefficient's size taken as at least 86 μV/K and at most 500.", "The undoped values hang on the gap, and the coefficient above all on the assumption that electrons and holes have the same relaxation time. At 900 K they hold only for a perfect crystal, since a real one's defects can outnumber so few carriers. At 300 and 600 K so few carriers cross the gap that they aren't given.", "The values without an axis are for grains of all orientations side by side. In so low a symmetry the axes are the conductivity's principal ones, which are found anew at each doping and temperature. It can conduct under 5% as well along the third as it does at best, so the coefficient there is of little use, and a few carriers of the other sign can set it."]}, "run_times": {"this_property": ["r²SCAN single point (20 atoms, 18 k-points): 11 s on 4 vCPUs (Intel Xeon 6975P-C).", "r²SCAN single point (20 atoms, 72 k-points): 31 s on 16 vCPUs (AMD EPYC).", "r²SCAN single point with band energies, 3 runs (20 atoms, 18 k-points): from 18 s (bands at 45 k-points) to 33 s (bands at 68 k-points) on 16 vCPUs, summing to 82 s.", "r²SCAN+SOC single point with band energies, 5 runs (20 atoms, 18 k-points): from 34 s (bands at 38 k-points) to 2.5 min (bands at 133 k-points) on 16 vCPUs, summing to 9.6 min.", "r²SCAN+SOC single point with band energies, 9 runs (20 atoms, 18 k-points): from 2.6 min (bands at 144 k-points) to 11 min (bands at 145 k-points) on 16 vCPUs (Intel Xeon), summing to 54 min.", "BoltzTraP2, band interpolation and Boltzmann transport, 3 runs (20 atoms, 18 bands): from 14 s (924 irreducible k-points) to 51 s (1,844 irreducible k-points) on 4 vCPUs (AMD EPYC), summing to 1.7 min.", "Together these used 17 vCPU-hours."]}}